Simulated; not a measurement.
{"formula": "Ca2Au3InAl4", "space_group": "P-4m2", "property": "orbital make-up of the electronic states", "method": {"name": "r²SCAN, with Löwdin's projections of the states", "program": "our DFT code", "known_error": "In our tests on 61 crystals, our DFT code and VASP agreed within 0.05 eV on a centre and 1 point on a share nine times in ten, but another choice of orbitals often changes a share by 10 to 60% of itself, and typically moves a centre by 0.1 eV, or by 0.3 for an early metal's d and 0.7 for a metal's p."}, "notes": ["Our DFT code projects the states on free atoms' orbitals, made orthogonal by Löwdin's method, and our own script averages over energy, so counts and shares are approximate.", "A shell's centre is the mean energy of the middle 80% of its filled states, over all its element's atoms, and its marks are the means around their 10% and 90% points. Its count includes its share of the bonds, so a formally empty shell has one too.", "Energies are from the Fermi level, and states are counted down to −12 eV, or −17 for In 5s, In 5p and Al 3p. A shell may have gaps between its marks, so its centre is a mean and needn't be a level. Weight in a distant band can pull a mark far out, and the centre too.", "Densities of states are of both spins, and are converged to about 5%, except beside narrow peaks and in dips. Those at the Fermi level are averaged over about 0.1 eV, so beside a steep edge they take in its tail.", "The rest of the states lies in shells that aren't named, such as most elements' outer s, or in no orbital, as between the atoms. Most metals' empty p shells aren't projected on, so their neighbours' counts and shares take in part of that weight.", "The empty d shell of Ca is projected on for the shares, and not for the counts.", "The d shell of Ca is wide enough to take in part of the neighbours' states, so its weight at the Fermi level can be too high.", "These states are calculated without spin–orbit coupling, which would split Au 5d and In 5p."], "values": {"filled_shells": {"Au 5d": {"electrons_per_atom": 9.6, "centre_eV": -5.5, "lower_mark_eV": -6.4, "upper_mark_eV": -4.2}, "In 5s": {"electrons_per_atom": 1.1, "centre_eV": -6.38, "lower_mark_eV": -9.2, "upper_mark_eV": -2.0}, "In 5p": {"electrons_per_atom": 2.5, "centre_eV": -3.46, "lower_mark_eV": -7.3, "upper_mark_eV": -0.7}, "Al 3p": {"electrons_per_atom": 2.5, "centre_eV": -3.09, "lower_mark_eV": -7.2, "upper_mark_eV": -0.4}}, "states_at_the_fermi_level_per_eV_per_atom": 0.41, "mean_states_per_eV_per_atom_in_ranges_from_the_fermi_level": {"−1.5 to 0 eV": 0.42, "−0.3 to 0 eV": 0.41, "0 to 0.3 eV": 0.39, "0 to 1.5 eV": 0.3}, "shares_at_the_fermi_level_percent": {"Al 3p": 47, "Ca 3d": 21, "In 5p": 7, "Au 5d": 7, "In 5s": 1, "the rest": 18}, "states_at_the_fermi_level_per_eV_per_atom_of_its_element": {"Ca 3d": 0.43, "Au 5d": 0.093, "In 5s": 0.037, "In 5p": 0.28, "Al 3p": 0.48}}, "structure": {"cell": {"a": 4.341, "c": 11.004}, "sites": [["Ca", "2g", 0, 0.5, 0.2562], ["Au", "1a", 0, 0, 0], ["Au", "2g", 0, 0.5, 0.6276], ["In", "1b", 0.5, 0.5, 0], ["Al", "1c", 0.5, 0.5, 0.5], ["Al", "1d", 0, 0, 0.5], ["Al", "2g", 0, 0.5, 0.8531]], "relaxed_in": "r²SCAN", "starting_structure": "a calculated one from the Alexandria database"}, "ground_state": {"method": "r²SCAN", "program": "our DFT code", "energy_above_hull_meV_per_atom": 45, "magnetic_order": "none"}, "notes_on_the_results": {"notes": ["Within 1.5 eV of the Fermi level the density of states, per eV and atom and averaged over about 0.1 eV, is highest (0.48) at −0.55 eV. It stays above half of that from −2.88 to +1.33 eV, which reaches beyond those 1.5 eV. Within 1.5 eV of the Fermi level it is lowest (0.18) at the upper end of that range."]}, "run_times": {"this_property": ["Our DFT code, r²SCAN single point with density of states, 2 runs (10 atoms, 256 k-points, 1,350-point k-mesh for the density of states): 23 to 24 s each on 16 vCPUs (AMD EPYC).", "Of these, the runs added for the analysis of the shells (methods run: r²SCAN) used 6.1 vCPU-minutes.", "Of these, the runs added for the analysis of the Fermi level (methods run: r²SCAN) used 6.4 vCPU-minutes.", "A calculation may also rest on runs that weren't added for it."]}}